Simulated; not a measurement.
{"formula": "Ca2Sb2O7", "space_group": "Imma", "property": "surface energy and band edges", "of": {"face": "(0 1 1)", "terminations": ["O, with 2 O at 0.26 Å beneath it as cut", "3 O, with O at 0.27 Å beneath it as cut"]}, "method": {"name": "r²SCAN on a slab", "program": "dft"}, "notes": ["The cut breaks 8.6 Ca–O (2.24 to 2.80 Å) and 6.5 Sb–O (1.96 Å) bonds per nm², for the two new faces together.", "The slab's two sides differ, so its energy and stress are their means, and any pair of numbers is in the order of the terminations.", "The slab is bare and stoichiometric. A learned potential (PET-OMat) chose its cut.", "The values leave out spin–orbit coupling.", "The remaining notes are on the crystal's structure and ground state.", "The gap in r²SCAN is typically 20 to 30% too narrow, by our tests."], "caution": "Some of these results are doubtful; see the notes after them.", "structure": {"cell": {"a": 7.314, "b": 10.228, "c": 7.479}, "sites": [["Ca", "4a", 0, 0, 0], ["Ca", "4c", 0.25, 0.25, 0.25], ["Sb", "4b", 0, 0, 0.5], ["Sb", "4d", 0.25, 0.25, 0.75], ["O", "4e", 0, 0.25, 0.8472], ["O", "8h", 0, 0.0938, 0.2713], ["O", "16j", 0.2086, 0.1182, 0.5634]], "relaxed_in": "r²SCAN", "starting_structure": "a calculated one from the Materials Project", "slab": {"atoms": 66, "thickness_A": 18.1, "surface_cell": {"a": 7.32, "b": 7.32, "gamma": 120.0}}}, "values": {"mean_surface_energy_J_per_m2": null, "ionisation_energy_eV": null, "electron_affinity_eV": null}, "ground_state": {"method": "r²SCAN", "program": "dft", "energy_above_hull_meV_per_atom": 0, "magnetic_order": "none"}, "notes_on_the_results": {"notes": ["As cut, the slab has an electric field inside, from a polar cut or from charge that passes between its sides, and it wasn't relaxed. Another termination of this face needn't have one. Such a field tilts a slab's levels, and makes its energy depend on its thickness. So its figures are unreliable, and none is given as a value.", "The remaining notes are on the crystal's structure and ground state.", "Only estimates put some other structures of this formula higher, so one may still be lower. They rest partly on a stored DFT result in the DFT code's r²SCAN+rVV10, shifted by a fit to the scale of the DFT code's r²SCAN, and partly on structures that a learned potential relaxed, and DFT didn't."], "on_the_method": {"known_error": "None applies, since it gives no value."}}, "run_times": {"this_property": ["The learned potential PET-OMat, first guess at the structure, which DFT may not use (22 atoms): 12 s on 4 vCPUs (AMD EPYC).", "The learned potential PET-OMat, screening and relaxations of candidate slabs, 4 runs (at most 128 atoms): from 2.4 min (1 face) to 6.3 min (12 faces) on 16 vCPUs, summing to 15 min.", "r²SCAN single point, 26 runs: from 11 s (44 atoms, 24 k-points) to 10 min (132 atoms, 40 k-points, cell with vacuum) on 16 vCPUs (AMD EPYC), summing to 58 min.", "r²SCAN single point, 4 runs: from 13 s (22 atoms, 36 k-points) to 30 s (44 atoms, 20 k-points) on 4 vCPUs (AMD EPYC), summing to 77 s.", "r²SCAN single point, 3 runs: from 19 s (22 atoms, 108 k-points) to 1.8 min (22 atoms, 704 k-points) on 4 vCPUs, summing to 3.2 min.", "r²SCAN single point (88 atoms, 6 k-points, cell with vacuum): 39 s on 16 vCPUs (AMD EPYC).", "r²SCAN relaxation in a fixed cell (88 atoms, 6 k-points, cell with vacuum, 7 steps): 6 s on one H100 GPU.", "r²SCAN relaxation in a fixed cell, 5 runs (cell with vacuum): from 50 s (66 atoms, 6 k-points, 9 steps) to 3.1 min (132 atoms, 6 k-points, 9 steps) on 16 vCPUs (AMD EPYC), summing to 8.8 min.", "r²SCAN single point with band energies (132 atoms, 6 k-points, bands at 17 k-points, cell with vacuum): 4.2 min on 16 vCPUs (AMD EPYC).", "r²SCAN single point with band energies, 2 runs (22 atoms, bands at 1 k-point): 9 s (3×3×3 k-mesh) and 12 s (45 k-points) on 4 vCPUs (AMD EPYC).", "HSE06 single point with band energies (22 atoms, 45 k-points, bands at 2 k-points): 33 s on 16 vCPUs (AMD EPYC).", "HSE06 single point, 2 runs (cell with vacuum): 85 s (88 atoms, 2 k-points) and 2.9 min (66 atoms, 6 k-points) on 16 vCPUs (AMD EPYC).", "Together these used 25 vCPU-hours and 6 s of an H100.", "These runs were for 8 cuts of its faces together."]}}